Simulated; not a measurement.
{"material": "amorphous Ge₅₀Si₁₄Se₂₁Te₁₅", "nominal_atomic_percent": {"Ge": 50.0, "Se": 21.0, "Si": 14.0, "Te": 15.0}, "how_its_cells_were_made": "A learned potential (a NEP) cooled 6 melts of about 100 atoms (starting temperature 1200 K) at 0.7 K/ps, under 0.3 GPa, and another, PET-MAD, annealed them. VASP, in r²SCAN+rVV10 without spin, then relaxed each glass's atoms and volume at 0 K. The melts were cooled under a load, which was chosen to bring six trial glasses near their measured densities. So fast a quench leaves more disorder than a real glass has, and the composition may really crystallise or unmix.", "cells": 6, "density": {"method": "The volume that VASP's r²SCAN+rVV10 gave after the learned potential's quench.", "known_error": "It was about 4% under the measured density in 32 chalcogenide glasses and films.", "g_per_cm3": 4.77}, "thermal_conductivity": {"method": "Calculated by the harmonic theory of Allen and Feldman, in r²SCAN+rVV10 without spin, by our plane-wave PAW DFT code. That relaxed each cell's atoms again at its volume, to 0.003 eV/Å, and found its force constants by perturbation theory, at 300 eV and Γ. They were interpolated to 4×4×4 wavevectors, with the long-ranged forces of the Born charges. Those forces are left out in cells 1, 2, 3, 5 and 6, where the filled and empty levels at that k-point, which may be a defect's, lie within 0.5 eV, and the levels there are smeared by 0.05 eV. A mode's diffusivity sums its couplings to the others by the heat flux, and we gave that sum's delta function a Gaussian's standard deviation of 0.47 to 0.49 meV, which is four spacings of the lower half of the modes. The modes have Bose–Einstein statistics, and the structure is frozen at every temperature. Anharmonicity, the long free paths of sound waves, any electrons' heat and a film's interfaces are left out.", "known_error": "It usually reads low, and it failed its check on changes. For about 35 chalcogenide glasses and films at room temperature, it gave a median of about 0.75 of the measured value, and 0.6 to 1.15 for eight in ten. Most bulk selenides read about 0.7, as did Ge₂Sb₂Te₅, the best-measured film, while one laboratory's films and two Te-rich glasses mostly read high. It followed the changes among bulk Ge–Ga–Se glasses, but among like tellurides it did worse than assuming none. Other temperatures are unchecked, and many such glasses soften or crystallise below 600 K.", "numerical_tests": "In tests on about ten chalcogenide cells, another k-point moved the value at 300 K by up to 4%, and the recommended 500 eV by about 1% at most. Leaving out the Born charges' forces lowered it by 2 to 6%. VASP's force constants, with our own sum, gave 7% more in one cell. Twice the atoms moved GeSe₂'s by −1 ± 3%.", "at_300_k_w_per_m_k": 0.206, "its_standard_error_over_the_cells": 0.003, "by_cell_at_300_k_w_per_m_k": {"1": 0.201, "2": 0.207, "3": 0.208, "4": 0.197, "5": 0.207, "6": 0.217}, "thermal_diffusivity_at_300_k_mm2_per_s": 0.141, "by_temperature_w_per_m_k": {"100 K": 0.18, "150 K": 0.195, "200 K": 0.201, "250 K": 0.204, "300 K": 0.206, "400 K": 0.208, "500 K": 0.209, "600 K": 0.209}}, "minimum_thermal_conductivity": {"method": "Cahill and Pohl's formula, for comparison, with the speeds of sound from Voigt's averages of VASP's r²SCAN+rVV10 elastic constants. For those a learned potential proposed how the ions follow a strain.", "known_error": "It reads high. For about 35 chalcogenides, the value at 300 K was a median 1.3 times the measured one, and 1.1 to 2.1 for eight in ten. Such cells' Young's moduli average about 14% under the measured ones, so the speeds are probably a little low.", "longitudinal_and_transverse_speeds_km_per_s": [3.4, 1.93], "at_300_k_w_per_m_k": 0.44, "at_high_temperature_w_per_m_k": 0.46}, "thermodynamics": {"method": "Our harmonic sums over the same r²SCAN+rVV10 modes of our DFT code, at constant volume.", "known_error": "They weren't checked against measurements. They leave out anharmonicity, expansion, the glass transition and the configurational entropy.", "heat_capacity_j_per_g_k": {"100 K": 0.21, "150 K": 0.257, "200 K": 0.282, "250 K": 0.297, "300 K": 0.305, "400 K": 0.315, "500 K": 0.319, "600 K": 0.322}, "vibrational_entropy_at_300_k_j_per_k_and_mole_of_atoms": 36.9, "zero_point_energy_mev_per_atom": 31.5}, "vibrations": {"method": "Our sums over the same harmonic r²SCAN+rVV10 modes and Allen–Feldman diffusivities of our DFT code, with the cells pooled. A participation ratio is 1 where all atoms share a mode's energy equally.", "known_error": "They weren't checked against measurements. In four cells of various glasses, VASP's wavenumbers agreed within about 5 cm⁻¹ (root mean square). So small a cell describes the lowest band poorly, and overstates a localised mode's participation ratio.", "columns": ["per cent of the modes", "their mean diffusivity in mm²/s", "per cent of the conductivity at 300 K", "their mean participation ratio at Γ", "per cent of the infrared intensity at Γ, by the Born charges of cell 4"], "by_wavenumber_per_cm": {"0 to 50": [9.4, 0.403, 28.8, 0.31, 1.7], "50 to 100": [27.0, 0.22, 44.7, 0.44, 10.2], "100 to 150": [14.7, 0.119, 13.0, 0.35, 13.9], "150 to 200": [12.9, 0.08, 7.4, 0.26, 12.8], "200 to 250": [14.0, 0.045, 4.3, 0.19, 22.0], "250 to 300": [9.6, 0.023, 1.5, 0.13, 8.2], "300 to 350": [3.1, 0.004, 0.1, 0.03, 4.5], "350 to 400": [5.1, 0.006, 0.2, 0.03, 17.6], "400 to 450": [2.9, 0.004, 0.1, 0.03, 7.9], "450 to 500": [1.0, 0.001, 0.0, 0.03, 1.3], "500 to 550": [0.2, 0.005, 0.0, 0.03, 0.0]}}, "run_times": ["r²SCAN+rVV10 relaxation, perturbation theory and Allen–Feldman sums in our DFT code, 5 runs (100 atoms): 728 to 894 s each on 16 vCPUs (AMD EPYC).", "r²SCAN+rVV10 relaxation, perturbation theory with a field and Allen–Feldman sums in our DFT code (100 atoms): 824 s on 16 vCPUs (AMD EPYC)."]}